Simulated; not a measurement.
{"formula": "C11H14ClNO", "space_group": "P-1", "property": "Bader charges", "method": {"name": "r²SCAN+rVV10, with Bader's analysis of the density", "program": "our DFT code", "known_error": "In our tests on over 100 crystals, our DFT code's and VASP's mean charges of an element differed by 0.01 e in the median, and by about 0.3 e at most, in perchlorates, where our DFT code's match a calculation with all the electrons."}, "notes": ["Sites are numbered by element in the order of the structure's list, and are given only where an element's atoms differ by 0.05 e or more.", "A Bader charge is not an oxidation state: in a salt it's usually smaller, and in an alloy it also counts how the atoms share the space.", "Our own script averages the atoms' charges, and gives any maximum of the density on a bond between two like atoms of a non-metal or metalloid to those atoms.", "The remaining notes are on the crystal's structure and ground state.", "In a crystal of molecules, the gap in r²SCAN+rVV10 was typically 35 to 45% narrower than by G₀W₀ in our tests."], "values": {"mean_charges_e": {"C": 0.18, "H": 0.06, "O": -1.26, "N": -1.31, "Cl": -0.25}, "charges_of_unlike_sites_e": {"C1": 0.02, "C2": 0.37, "C3": -0.03, "C4": -0.03, "C5": 0.04, "C6": 0.02, "C7": 1.53, "C8": 0.03, "C9": 0.0, "C10": -0.02, "C11": 0.0, "H1": -0.01, "H2": 0.02, "H3": -0.01, "H4": 0.49, "H5": 0.04, "H6": 0.07, "H7": 0.0, "H8": 0.09, "H9": -0.01, "H10": 0.01, "H11": 0.07, "H12": 0.0, "H13": 0.01, "H14": 0.1}, "mean_basin_volumes_Å3": {"C": 9.2, "H": 6.3, "O": 16.3, "N": 13.9, "Cl": 30.0}}, "structure": {"cell": {"a": 5.139, "b": 7.641, "c": 13.125, "alpha": 90.07, "beta": 85.11, "gamma": 77.01}, "sites": [["C", "2i", 0.0128, 0.3815, 0.2464], ["C", "2i", 0.0234, 0.1181, 0.7152], ["C", "2i", 0.1131, 0.2609, 0.4411], ["C", "2i", 0.1376, 0.6347, 0.5771], ["C", "2i", 0.177, 0.8831, 0.104], ["C", "2i", 0.1882, 0.5722, 0.6744], ["C", "2i", 0.1825, 0.2006, 0.5454], ["C", "2i", 0.2257, 0.8181, 0.2119], ["C", "2i", 0.2641, 0.2772, 0.2626], ["C", "2i", 0.3129, 0.2186, 0.3605], ["C", "2i", 0.4073, 0.8011, 0.0256], ["H", "2i", -0.007, 0.849, 0.0821], ["H", "2i", 0.088, 0.9712, 0.7179], ["H", "2i", 0.1408, 0.0301, 0.1035], ["H", "2i", 0.2021, 0.8247, 0.4141], ["H", "2i", 0.1875, 0.1739, 0.7386], ["H", "2i", 0.2942, 0.5987, 0.5151], ["H", "2i", 0.283, 0.671, 0.2113], ["H", "2i", 0.3801, 0.4871, 0.6881], ["H", "2i", 0.3684, 0.8528, 0.9495], ["H", "2i", 0.3929, 0.8664, 0.2393], ["H", "2i", 0.4181, 0.244, 0.1996], ["H", "2i", 0.4045, 0.169, 0.9551], ["H", "2i", 0.436, 0.6551, 0.0216], ["H", "2i", 0.5059, 0.137, 0.3758], ["O", "2i", 0.4152, 0.1809, 0.5695], ["N", "2i", 0.0194, 0.8272, 0.3892], ["Cl", "2i", 0.0532, 0.5444, 0.8758]], "relaxed_in": "r²SCAN+rVV10", "starting_structure": "a measured one from the Crystallography Open Database"}, "ground_state": {"method": "r²SCAN+rVV10", "program": "our DFT code", "energy_above_hull_meV_per_atom": 166, "magnetic_order": "none"}, "notes_on_the_results": {"notes": ["The remaining notes are on the crystal's structure and ground state.", "Its volume ends 5% smaller than in the measured structure from which it began. The calculation leaves out thermal and zero-point expansion."]}, "run_times": {"this_property": ["Our DFT code, r²SCAN+rVV10 single point with Bader charges (56 atoms, 80 k-points): 33 s on 16 vCPUs (Intel Xeon)."]}}